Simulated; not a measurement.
{"formula": "Sr2AuAs", "space_group": "Fm-3m", "property": "lattice thermal conductivity", "of": {"temperature_K": 600}, "method": {"name": "the phonons' Boltzmann equation with three-phonon, four-phonon and isotope scattering, and wave-like tunnelling between branches, on forces from r²SCAN+rVV10", "program": "The DFT code, phono3py 4.13 and FourPhonon 1.3, with our own scripts for the force constants", "known_error": "In our tests near 300 K, some in PBEsol, crystals that were too anharmonic for this method or had imaginary modes came out at 0.3 to 4 times the measured value."}, "notes": ["The crystal is taken as perfectly ordered, and any mixing of its elements on one kind of site, as in a solid solution, would usually lower the conductivity, and greatly if their masses differ widely.", "Wavevectors q are in the reciprocal axes of the conventional cell.", "The values leave out spin–orbit coupling."], "caution": "Some of these results are doubtful; see the notes after them.", "values": {"conductivity_W_per_m_K": null}, "structure": {"cell": {"a": 7.561}, "sites": [["Sr", "8c", 0.25, 0.25, 0.25], ["Au", "4a", 0, 0, 0], ["As", "4b", 0.5, 0.5, 0.5]], "relaxed_in": "r²SCAN+rVV10", "starting_structure": "a calculated one from the Materials Project"}, "ground_state": {"method": "r²SCAN+rVV10", "program": "dft", "energy_above_hull_meV_per_atom": 37, "magnetic_order": "none"}, "notes_on_the_results": {"notes": ["The conductivity isn't settled, since in displacements as large as thermal motion's at 600 K the cubic forces are 31.8% of the harmonic ones, and we trust force constants of the lattice at rest only up to 30%. The fitted force constants give no imaginary phonon.", "Its phonons' widths are on average 9.7% of their frequencies, where we trust this perturbation theory only up to 8%. The solution itself came to 0.72 W/(m K), as a mean over directions. That and the figures below may be far off, and count as no values. In our tests, crystals that were too anharmonic mostly came out at 0.4 to 0.9 times their measured conductivities, but CuI at 4 times. The force constants were fitted to the forces in 72 randomly displaced supercells, with Born charges found by perturbation theory with r²SCAN.", "The heat capacity is 1.53 MJ/(m³ K). In displacements as large as classical thermal motion's, the cubic forces are 32% of the harmonic ones. The strongest bonds set that figure, which says little of a loosely held atom. Over all the modes, most of which carry little heat, the phonons' widths are on average 9.7% of their frequencies. Four-phonon collisions make 19% of the scattering of those that carry the heat.", "Half of the heat is carried by phonons below 78 cm⁻¹, and nine tenths below 128, in a spectrum that reaches 166 and whose widest gap runs from 51 to 65. Half is carried by free paths of over 1.9 nm, in modes that hold 3.9% of the heat capacity. Half is carried by phonons that are faster than 1.8 km/s, and half by those that live longer than 1.1 ps. These medians follow whichever modes still carry the heat, so more scattering can raise them.", "By frequency, in steps of 20 cm⁻¹ from zero, the shares of the heat are 25, 17, 2, 8, 15, 20, 8 and 5%. By branch, counted from the lowest at each wavevector, the first 6 carry 13, 17, 14, 3, 6 and 10%, and the other 6 together 38%.", "These are the 8 modes with the largest shares of the heat on this mesh of 3,375 wavevectors, each with its number of equivalent wavevectors, its frequency, speed and lifetime, and their joint share: branch 1 at q = (1/15, 1/15, 1/15), ×8, 11 cm⁻¹, 2.1 km/s, 39 ps, 5.1%; branch 2 at q = (1/15, 1/15, 1/15), ×8, 11 cm⁻¹, 2.1 km/s, 39 ps, 5.1%; branch 3 at q = (1/15, 1/15, 1/15), ×8, 17 cm⁻¹, 3.2 km/s, 16 ps, 5.0%; branch 3 at q = (2/15, 0, 0), ×6, 22 cm⁻¹, 3.4 km/s, 17 ps, 4.0%; branch 2 at q = (2/15, 2/15, 0), ×12, 19 cm⁻¹, 1.9 km/s, 29 ps, 3.7%; branch 2 at q = (1/5, 1/15, 1/15), ×24, 19 cm⁻¹, 1.8 km/s, 8.5 ps, 1.7%; branch 1 at q = (1/5, 1/15, 1/15), ×24, 18 cm⁻¹, 1.8 km/s, 8.1 ps, 1.6%; branch 3 at q = (1/5, 1/15, 1/15), ×24, 33 cm⁻¹, 2.6 km/s, 3.4 ps, 1.5%. The modes nearest Γ also stand for the longer waves that the mesh misses, so their shares, and those of the lowest frequencies, depend on the mesh. The four-phonon rates are sampled at random, so the lifetime and share of a mode that is scattered mostly that way can be far off.", "It would be 20% higher without four-phonon scattering, the same with one isotope of each element, and 1% lower by relaxation times, which treat every collision as resisting the flow. Tunnelling between modes gives 21% of it, or 0.15 W/(m K), which is left out of the shares of the heat above. Our own correction for the longest sound waves, which phono3py's mesh samples poorly, gives 8% of the conductivity. In grains of 100 nm, whose walls scatter every phonon, it is 0.64 W/(m K), or 89% as much. That includes 0.15 W/(m K) of tunnelling, which was calculated again with the walls' scattering added to the modes' widths. Of the heat in those grains, tunnelling aside, half is carried below 87 cm⁻¹ and nine tenths below 131, and the lowest three branches carry 36%. Tunnelling isn't calculated again for the mean values without four-phonon scattering and with one isotope of each element, but is held at 0.15 W/(m K).", "By the fitted force constants, the lowest optical mode at Γ is 66 cm⁻¹, with 55% of its kinetic energy on Au, 23% on As and 22% on Sr; and the lowest mode of the waves that double the cell, at L, is 40 cm⁻¹, moving the atoms mostly across the wavevector, with 92% of its kinetic energy on Au. A mode can be low because its atoms are heavy, so these shares needn't show which atom is held most loosely.", "At 600 K its phonons are strongly damped. Heat then also shifts their frequencies, which is left out, and can change the value by a third or more.", "A separate calculation of its harmonic spectrum, by frozen waves, found no imaginary mode at its own wavevectors.", "The remaining notes are on the crystal's structure and ground state.", "At its size, the gap in r²SCAN+rVV10 is typically 20 to 40% too narrow, by our tests, and can be under half the real one."]}, "run_times": {"this_property": ["Drawing of randomly displaced supercells: 1 s on 4 vCPUs (AMD EPYC).", "r²SCAN+rVV10 single point, 36 runs: from 11 s (16 atoms, 12 k-points) to 32 s (32 atoms, 6 k-points) on 4 vCPUs (AMD EPYC), summing to 13 min.", "r²SCAN+rVV10 single point, 40 runs: from 8 s (32 atoms, 2×2×2 k-mesh) to 31 s (32 atoms, 30 k-points) on 16 vCPUs, summing to 8.6 min.", "r²SCAN DFPT permittivity and Born charges with their ground state (4 atoms, 6×6×6 k-mesh, 13×13×13 k-mesh for the density and further k-points of its own for the field's response): 62 s on 4 vCPUs (AMD EPYC).", "phono3py and FourPhonon, phonon Boltzmann transport with three-phonon scattering and randomly sampled four-phonon processes, after a fit of force constants to given forces (4 atoms, 3,375 three-phonon q-points): 87 s on 16 vCPUs (AMD EPYC).", "Together these used 3.6 vCPU-hours."]}}